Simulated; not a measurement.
{"formula": "Sr2Re6S11", "space_group": "R-3c", "property": "electric field gradients and quadrupole couplings", "method": {"name": "r²SCAN", "program": "dft", "known_error": "In our tests on 74 crystals, 83 quadrupole couplings of various elements lay typically 10% from the measured ones, and within 25% four times in five, though small ones can be far off."}, "notes": ["The gradients are for atoms at rest. Vzz is the tensor's principal value of largest size. A coupling is the size of eQVzz/h, for the isotope's tabulated quadrupole moment Q (Stone, IAEA, INDC(NDS)-0833, 2021). A site's number counts its element's sites in the structure's order. The gradients are calculated with harder PAW data than usual, which can change the gradients at elements other than Re by about a tenth.", "Spin–orbit coupling is left out, which can move the gradients at and beside Re. In our tests it moved some heavy elements' by next to nothing, and Bi's in Bi₂Se₃ by over half.", "The remaining notes are on the crystal's structure and ground state.", "The gap in r²SCAN is typically 20 to 30% too narrow, by our tests.", "With spin–orbit coupling a gap in r²SCAN is usually too narrow, so it needn't be nearer the real one than the gap without."], "caution": "The crystal's structure or ground state is in some doubt; see the notes after the results.", "values": {"sites": {"Sr": {"Vzz_1e21_V_per_m2": -3.99, "asymmetry": 0.0, "isotope": "87Sr", "quadrupole_coupling_size_MHz": 29.4, "highest_NQR_line_MHz": 4.9}, "Re": {"Vzz_1e21_V_per_m2": 9.6, "asymmetry": 0.51, "Vzz_axis": "at right angles to c (towards a neighbouring S)", "isotope": "187Re", "quadrupole_coupling_size_MHz": 450, "highest_NQR_line_MHz": 129}, "S1": {"Vzz_1e21_V_per_m2": 1.14, "asymmetry": 0.0, "isotope": "33S", "quadrupole_coupling_size_MHz": 1.91, "highest_NQR_line_MHz": 0.957}, "S2": {"Vzz_1e21_V_per_m2": -11.4, "asymmetry": 0.76, "isotope": "33S", "quadrupole_coupling_size_MHz": 19.1, "highest_NQR_line_MHz": 10.4}, "S3": {"Vzz_1e21_V_per_m2": 1.2, "asymmetry": 0.38, "isotope": "33S", "quadrupole_coupling_size_MHz": 2.01, "highest_NQR_line_MHz": 1.03}}}, "structure": {"cell": {"a": 9.14, "c": 31.611}, "sites": [["Sr", "12c", 0, 0, 0.1896], ["Re", "36f", 0.0269, 0.176, 0.4659], ["S", "12c", 0, 0, 0.0925], ["S", "18e", 0.7435, 0, 0.25], ["S", "36f", 0.0062, 0.3896, 0.1969]], "relaxed_in": "r²SCAN", "starting_structure": "a calculated one from the Materials Project"}, "ground_state": {"method": "r²SCAN", "program": "dft", "energy_above_hull_meV_per_atom": 0, "magnetic_order": "none"}, "notes_on_the_results": {"notes": ["By Löwdin's projections, Re's d orbitals hold 5.82 electrons, and dxy + dx²−y² − (dxz + dyz)/2 − dz² is +0.03, with z along the axis of Vzz. These counts move charge from anions to cations, so they compare only between sites with like neighbours, and to about 0.03 electron. A positive imbalance makes Vzz more positive, but uneven p orbitals, which aren't counted, often outweigh it.", "The remaining notes are on the crystal's structure and ground state.", "The ground state's band edges weren't searched for again with spin–orbit coupling, so its gap with that may be too wide."]}, "run_times": {"this_property": ["r²SCAN single point with electric field gradients (38 atoms, 4×4×4 k-mesh, 800 eV cutoff): 50 s on 16 vCPUs (AMD EPYC).", "r²SCAN single point (38 atoms, 4×4×4 k-mesh): 21 s on 16 vCPUs (AMD EPYC).", "Together these used 19 vCPU-minutes."]}}